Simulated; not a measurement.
{"formula": "CuGe2SiP4", "space_group": "I-42m", "property": "electric field gradients and quadrupole couplings", "method": {"name": "r²SCAN", "program": "dft", "known_error": "In our tests on 74 crystals, 83 quadrupole couplings of various elements lay typically 10% from the measured ones, and within 25% four times in five, though small ones can be far off."}, "notes": ["The gradients are for atoms at rest. Vzz is the tensor's principal value of largest size. A coupling is the size of eQVzz/h, for the isotope's tabulated quadrupole moment Q (Stone, IAEA, INDC(NDS)-0833, 2021)."], "caution": "Some of these results are doubtful; see the notes after them.", "values": {"sites": {"Cu": {"Vzz_1e21_V_per_m2": 0.94, "asymmetry": 0.0, "Vzz_axis": "along c", "isotope": "63Cu", "quadrupole_coupling_size_MHz": 4.98, "highest_NQR_line_MHz": 2.49}, "Ge": {"Vzz_1e21_V_per_m2": -0.8, "asymmetry": 0.0, "isotope": "73Ge", "quadrupole_coupling_size_MHz": 3.8, "highest_NQR_line_MHz": 0.634}, "Si": {"Vzz_1e21_V_per_m2": 0.36, "asymmetry": 0.0}, "P": {"Vzz_1e21_V_per_m2": -6.53, "asymmetry": 0.24}}}, "structure": {"cell": {"a": 5.39, "c": 10.53}, "sites": [["Cu", "2a", 0, 0, 0], ["Ge", "4d", 0, 0.5, 0.25], ["Si", "2b", 0, 0, 0.5], ["P", "8i", 0.25, 0.25, 0.3848]], "relaxed_in": "r²SCAN", "starting_structure": "a calculated one from the Alexandria database"}, "ground_state": {"method": "r²SCAN", "program": "dft", "energy_above_hull_meV_per_atom": 68, "magnetic_order": "none"}, "notes_on_the_results": {"notes": ["By Löwdin's projections, Cu's d orbitals hold 9.72 electrons, and dxy + dx²−y² − (dxz + dyz)/2 − dz² is −0.01, with z along the axis of Vzz. These counts move charge from anions to cations, so they compare only between sites with like neighbours, and to about 0.03 electron. A positive imbalance makes Vzz more positive, but uneven p orbitals, which aren't counted, often outweigh it.", "At Ge, Si and P, a coarser mesh of k-points may change the gradient by up to a quarter, or by 0.04 × 10²¹ V/m² where it is small."]}, "run_times": {"this_property": ["r²SCAN single point with electric field gradients (8 atoms, 15×15×15 k-mesh): 13 s on 16 vCPUs (AMD EPYC).", "r²SCAN single point with electric field gradients (8 atoms, 1,152 k-points): 21 s on 4 vCPUs (AMD EPYC).", "r²SCAN single point (8 atoms, 600 k-points): 18 s on 4 vCPUs (AMD EPYC).", "Together these used 6.1 vCPU-minutes."]}}